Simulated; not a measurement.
{"subject": "A step of wet etching: the Si–O bond of SiF₂–O in the ring SiF₂O(SiH₂O), attacked in water by OH⁻, with 3 further water molecules", "context": "The cluster is a free molecule that stands for one site of strained SiO₂, with no lattice to hold it. The etchant is met in TMAH, KOH and ammonia baths. Clusters and etchants are crossed systematically, so this needn't be a workable etch, and one step's rate isn't a film's etch rate.", "cluster_smiles": "F[Si:1]1(F)O[SiH2][O:2]1", "etchant_smiles": "[OH-:3]", "numbered_atoms": "1 is the centre, 2 leaves it, and 3 or an atom like it attacks. Protons on N, O, S and halogens are free to move, so the names are of the starting forms.", "total_charge": -1, "method": {"search": "A learned potential (OrbMol-v2), with a correction for the solvent that we fitted to DFT, searched at random for the complexes, intermediates and saddles, with protons passing directly or by way of the other molecules. It kept only paths on which the named etchant breaks the named bond, though a water may bind the centre too, and which leave the cluster's other bonds whole. So an attack by another of the molecules, on another bond or on a capping group may be faster. Most of that search ran on a quicker network that we taught to copy the potential, which then refined the lowest. All structures are closed shells, so no path by way of radicals, or of the solid's own electrons and holes, was searched.", "structures_and_vibrations": "B3LYP-D4 in PySCF, in a C-PCM continuum of water with SMD's radii (but at least 2 Å for metals), then converged the lowest candidates, followed each saddle downhill to both its ends by relaxations in short steps, and gave the vibrations, by differences of its forces. Its basis is def2-SVP on H to F, and def2-TZVP on heavier atoms without the main groups' f functions, with diffuse functions on N, chalcogens and halogens. Every structure, vibration and energy here is from DFT or beyond. ", "energies": "Final energies are single points by PySCF, in the def2-TZVPD basis with density fitting, in SMD's continuum of water at 25 °C, with SMD18's radii for Br and I and at least 2 Å for each metal. Elements past Kr have def2's scalar-relativistic core potentials, and there is no other relativity, no spin–orbit coupling and no counterpoise correction. The second continuum is C-PCM, with 1.2 times the van der Waals radii (1.32 Å for H, and at least 2.4 Å for metals) and no surface tensions. The values in a vacuum are on the same structures. There most ions with two or more negative charges don't bind their last electrons, which only the basis holds in. CCSD(T) is a composite estimate of its basis limit in a vacuum, with ωB97M-V's solvation energy added: Hartree–Fock in quadruple zeta, MP2's correlation extrapolated from triple and quadruple zeta (both by PySCF), and Psi4's DLPNO-CCSD(T) less its local MP2 in triple zeta, with its normal cut-offs, but for a tight one on pairs and looser ones on triples. The bases are jun-cc-pV(n+d)Z for H, B to F and Al to Cl, cc-pwCVnZ for the d block, and aug-cc-pwCVnZ less its highest diffuse shell for the heavier p block, with core potentials from Cu on. The d block's outer cores and the heavier p block's d shells are correlated, and other cores are frozen. On 14 small reactions of ours, the local approximation was 0.014 eV (0.6% of their mean size) from canonical CCSD(T) on average, and at most 0.04 eV (3%), and bound every complex a little too weakly.", "charges_and_bond_orders": "Charges, Wiberg's bond orders (both in intrinsic atomic orbitals) and frontier levels are ωB97M-V's in SMD. Atoms are numbered by their lines in that point's own structure, and angles are in degrees.", "free_energies": "A free energy adds to each method's energy the zero-point and thermal terms of a rigid rotor and harmonic oscillator, with Grimme's free-rotor entropy for soft modes, at 1 mol/L. Each state is the lowest arrangement that was found for it, with no symmetry number or entropy of conformers, so values are for one bond. Changes of conformer and of hydrogen bonds, the moves of protons away from an intermediate's centre or within the reactants' and products' complexes, and a metal's uptake of water are all taken to be fast.", "barriers_and_rates": "The barrier is the largest rise in free energy along the path, from the separate reactants, their complex, or any intermediate that is reached before that rise's top. B3LYP-D4, with estimated thermal terms, judges which minima off the path are so reached. But where such a minimum seemed deep enough to raise the barrier, and its way in lay within about 30 kJ/mol of that top, ωB97M-V at 25 °C settles it for all methods. Every method's barrier is along the path that is lowest by ωB97M-V, which needn't be its own lowest. Rates are Eyring's, with no tunnelling or recrossing. The continuum is that of pure water at 25 °C at every temperature, which is a rough stand-in for a hot or concentrated bath, and its own entropy is counted in the energy. Bringing molecules together costs a gas's entropy here, so a barrier from the separate reactants probably grows too fast with temperature, by roughly 15 kJ/mol in 100 K, and these rates give no reliable activation energy."}, "known_errors": "These calculations missed their check against measurements, in every method. On 31 measured rates of molecules in water, ωB97M-V's barriers are 13 kJ/mol (17%) off on average, which is over a hundredfold in rate. It orders 49 of 53 clearly different pairs of molecules' rates rightly, but its differences are about as far off as the measured ones are large. Against 19 etch rates of Si, Ge and their compounds, each taken as one site's barrier, it's 27 kJ/mol (30%) off, and orders only 16 of 21 clear pairs rightly, so it doesn't predict selectivities. Its 22 activation energies are 30 kJ/mol (51%) too low on average. No molecule tested an oxidation, fluoride's attack on Si, or any bond of Si or Ge but Si–O, and nothing tested HfO₂, ZrO₂, a low-k film or any III–V compound but AlN. For Si–O bonds, ωB97M-V's barriers are 13 kJ/mol (19%) too high on average for four methylsiloxanes with H₃O⁺ and OH⁻, but 30 (30%) too low against six etch rates of silica. Water's own path also runs in such a bath, so a barrier above water's doesn't mean that this etchant slows the step. In our own tests, three new searches in place of the one, with an earlier and less thorough way of following them up, moved 102 barriers by 4 kJ/mol (6%) on average, 13 of them by over 10, and by at most 26. Converging and vibrating the structures again in a triple-zeta basis on every atom moved 21 smaller cases' barriers by 1.2 kJ/mol (1.4%) on average, and by at most 4. The forces leave out the grid's response. Adding it, on a finer grid, moved 34 structures' free energies by 0.3 kJ/mol on average (0.4% of a typical barrier), and by at most 3.", "separate_reactants": {"about": "The zero of every level is the cluster alone at 1 mol/L, and the etchant together with its waters at 1 mol/L, each in the continuum.", "cluster": {"centre": "Si2", "centre's_charge": 2.08, "centre's_neighbours": [{"atoms": "Si2–O6", "group": "O(Si), which leaves", "length_ang": 1.643, "bond_order": 0.72, "charge": -1.04, "hydrogen_bonds_accepted": 0}, {"atoms": "Si2–F1", "group": "F", "length_ang": 1.581, "bond_order": 0.68, "charge": -0.55, "hydrogen_bonds_accepted": 0, "angle_from_the_leaving_atom": 115}, {"atoms": "Si2–F3", "group": "F", "length_ang": 1.581, "bond_order": 0.68, "charge": -0.55, "hydrogen_bonds_accepted": 0, "angle_from_the_leaving_atom": 115}, {"atoms": "Si2–O4", "group": "O(Si)", "length_ang": 1.643, "bond_order": 0.72, "charge": -1.04, "hydrogen_bonds_accepted": 0, "angle_from_the_leaving_atom": 91}], "highest_filled_eV": -11.884, "lowest_empty_eV": 0.687}, "etchant_with_its_waters": {"molecules": "OH⁻ + 3 H₂O", "highest_filled_eV": -9.85}}, "mechanism": "associative: the centre takes a new group, and the bond breaks afterwards", "lowest_path_found": [{"point": "the reactants' complex", "molecules": "Si₂H₂O₂F₂ + OH⁻ + 3 H₂O", "free_energy_at_25_C_kJ_per_mol": {"ωB97M-V": 36.1, "PBE0-D3(BJ)": 37.0, "r²SCAN-D4": 33.0, "LC-ωPBE-D3(BJ)": 38.5, "CCSD(T)": 37.8, "ωB97M-V in C-PCM": 41.0}, "energy_without_thermal_terms_by_ωB97M-V_kJ_per_mol": -17.8, "centre": "Si2", "centre's_charge": 2.06, "centre's_neighbours": [{"atoms": "Si2–O6", "group": "O(Si), which leaves", "length_ang": 1.645, "bond_order": 0.73, "charge": -1.04, "hydrogen_bonds_accepted": 0}, {"atoms": "Si2–F1", "group": "F", "length_ang": 1.578, "bond_order": 0.68, "charge": -0.55, "hydrogen_bonds_accepted": 0, "angle_from_the_leaving_atom": 114}, {"atoms": "Si2–F3", "group": "F", "length_ang": 1.58, "bond_order": 0.68, "charge": -0.55, "hydrogen_bonds_accepted": 0, "angle_from_the_leaving_atom": 114}, {"atoms": "Si2–O4", "group": "O(Si)", "length_ang": 1.645, "bond_order": 0.72, "charge": -1.03, "hydrogen_bonds_accepted": 1, "angle_from_the_leaving_atom": 91}]}, {"point": "held point 1", "what": "No lower saddle was found for this part, in which Si2–O7 forms and H17 moves from O7 to O9. In its place this is the structure relaxed with Si2–O7 held apart, from which DFT falls to the bonded side when it's let go.", "force_left_on_that_bond_eV_per_ang": 0.11, "free_energy_at_25_C_kJ_per_mol": {"ωB97M-V": 35.2, "PBE0-D3(BJ)": 36.2, "r²SCAN-D4": 32.8, "LC-ωPBE-D3(BJ)": 38.3, "CCSD(T)": 37.1, "ωB97M-V in C-PCM": 37.5}, "energy_without_thermal_terms_by_ωB97M-V_kJ_per_mol": -19.8, "note": "By ωB97M-V, with the thermal terms, it lies under a neighbouring minimum, and so is no barrier from that side.", "centre": "Si2", "centre's_charge": 2.06, "centre's_neighbours": [{"atoms": "Si2–O6", "group": "O(Si), which leaves", "length_ang": 1.647, "bond_order": 0.71, "charge": -1.02, "hydrogen_bonds_accepted": 1}, {"atoms": "Si2–F1", "group": "F", "length_ang": 1.579, "bond_order": 0.68, "charge": -0.55, "hydrogen_bonds_accepted": 0, "angle_from_the_leaving_atom": 116}, {"atoms": "Si2–F3", "group": "F", "length_ang": 1.58, "bond_order": 0.68, "charge": -0.55, "hydrogen_bonds_accepted": 0, "angle_from_the_leaving_atom": 116}, {"atoms": "Si2–O4", "group": "O(Si)", "length_ang": 1.648, "bond_order": 0.72, "charge": -1.04, "hydrogen_bonds_accepted": 0, "angle_from_the_leaving_atom": 91}, {"atoms": "Si2–O7", "group": "OH₂", "length_ang": 3.366, "bond_order": 0.04, "charge": -0.87, "hydrogen_bonds_accepted": 0, "angle_from_the_leaving_atom": 76}]}, {"point": "intermediate 1", "what": "an adduct", "molecules": "Si₂H₃O₃F₂⁻ + 3 H₂O", "free_energy_at_25_C_kJ_per_mol": {"ωB97M-V": -120.6, "PBE0-D3(BJ)": -114.6, "r²SCAN-D4": -119.9, "LC-ωPBE-D3(BJ)": -116.7, "CCSD(T)": -118.5, "ωB97M-V in C-PCM": -125.1}, "energy_without_thermal_terms_by_ωB97M-V_kJ_per_mol": -196.5, "centre": "Si2", "centre's_charge": 1.95, "centre's_neighbours": [{"atoms": "Si2–O6", "group": "O(Si), which leaves", "length_ang": 1.703, "bond_order": 0.65, "charge": -1.05, "hydrogen_bonds_accepted": 0}, {"atoms": "Si2–F1", "group": "F", "length_ang": 1.674, "bond_order": 0.53, "charge": -0.64, "hydrogen_bonds_accepted": 0, "angle_from_the_leaving_atom": 92}, {"atoms": "Si2–F3", "group": "F", "length_ang": 1.637, "bond_order": 0.58, "charge": -0.6, "hydrogen_bonds_accepted": 0, "angle_from_the_leaving_atom": 118}, {"atoms": "Si2–O4", "group": "O(Si)", "length_ang": 1.91, "bond_order": 0.42, "charge": -1.02, "hydrogen_bonds_accepted": 2, "angle_from_the_leaving_atom": 81}, {"atoms": "Si2–O9", "group": "OH", "length_ang": 1.649, "bond_order": 0.75, "charge": -0.93, "hydrogen_bonds_accepted": 0, "angle_from_the_leaving_atom": 126}]}, {"point": "saddle 1", "what": "Between the two ends of its descents, Si2–O6 breaks.", "unstable_mode_per_cm": "182i", "that_mode_mostly_changes": ["Si2–O6"], "free_energy_at_25_C_kJ_per_mol": {"ωB97M-V": -114.1, "PBE0-D3(BJ)": -108.9, "r²SCAN-D4": -116.4, "LC-ωPBE-D3(BJ)": -108.2, "CCSD(T)": -111.5, "ωB97M-V in C-PCM": -120.7}, "energy_without_thermal_terms_by_ωB97M-V_kJ_per_mol": -189.2, "centre": "Si2", "centre's_charge": 1.97, "centre's_neighbours": [{"atoms": "Si2–O6", "group": "O(Si), which leaves", "length_ang": 2.197, "bond_order": 0.26, "charge": -1.04, "hydrogen_bonds_accepted": 2}, {"atoms": "Si2–F1", "group": "F", "length_ang": 1.62, "bond_order": 0.6, "charge": -0.59, "hydrogen_bonds_accepted": 0, "angle_from_the_leaving_atom": 85}, {"atoms": "Si2–F3", "group": "F", "length_ang": 1.645, "bond_order": 0.56, "charge": -0.62, "hydrogen_bonds_accepted": 0, "angle_from_the_leaving_atom": 173}, {"atoms": "Si2–O4", "group": "O(Si)", "length_ang": 1.66, "bond_order": 0.71, "charge": -1.05, "hydrogen_bonds_accepted": 0, "angle_from_the_leaving_atom": 76}, {"atoms": "Si2–O7", "group": "OH", "length_ang": 1.628, "bond_order": 0.78, "charge": -0.93, "hydrogen_bonds_accepted": 0, "angle_from_the_leaving_atom": 89}]}, {"point": "the products' complex", "molecules": "Si₂H₅O₄F₂⁻ + 2 H₂O", "free_energy_at_25_C_kJ_per_mol": {"ωB97M-V": -179.1, "PBE0-D3(BJ)": -168.3, "r²SCAN-D4": -178.0, "LC-ωPBE-D3(BJ)": -174.0, "CCSD(T)": -176.3, "ωB97M-V in C-PCM": -182.6}, "energy_without_thermal_terms_by_ωB97M-V_kJ_per_mol": -259.2, "centre": "Si2", "centre's_charge": 1.95, "centre's_neighbours": [{"atoms": "Si2–O6", "group": "OH(Si), which leaves", "length_ang": 3.892, "bond_order": 0, "charge": -0.94, "hydrogen_bonds_accepted": 0}, {"atoms": "Si2–F1", "group": "F", "length_ang": 1.709, "bond_order": 0.49, "charge": -0.66, "hydrogen_bonds_accepted": 0}, {"atoms": "Si2–F3", "group": "F", "length_ang": 1.753, "bond_order": 0.45, "charge": -0.63, "hydrogen_bonds_accepted": 1}, {"atoms": "Si2–O4", "group": "O(Si)", "length_ang": 1.665, "bond_order": 0.67, "charge": -1.03, "hydrogen_bonds_accepted": 0}, {"atoms": "Si2–O7", "group": "OH", "length_ang": 1.686, "bond_order": 0.67, "charge": -0.89, "hydrogen_bonds_accepted": 1}, {"atoms": "Si2–O8", "group": "OH", "length_ang": 1.673, "bond_order": 0.71, "charge": -0.92, "hydrogen_bonds_accepted": 0}]}], "barrier": {"at_25_C_kJ_per_mol": {"ωB97M-V": 36.1, "PBE0-D3(BJ)": 37.0, "r²SCAN-D4": 33.0, "LC-ωPBE-D3(BJ)": 38.5, "CCSD(T)": 37.8, "ωB97M-V in C-PCM": 41.0}, "range_over_the_methods_kJ_per_mol": 8.0, "that_range_as_percent_of_ωB97M-V's_barrier": 22, "by_ωB97M-V_it_runs": "from the separate reactants to the reactants' complex", "its_parts_by_ωB97M-V_kJ_per_mol": {"energy_in_a_vacuum": -13.2, "the_continuum": -4.6, "zero_point_energy": 5.8, "thermal_enthalpy": 3.3, "minus_T_times_entropy": 44.8}, "the_same_rise_by_the_structures'_B3LYP-D4_kJ_per_mol": 32.6}, "rates": [{"celsius": 25, "barrier_by_ωB97M-V_kJ_per_mol": 36.1, "log10_of_the_rate_per_second_with_1_mol_per_L_of_etchant": {"ωB97M-V": 6.5, "PBE0-D3(BJ)": 6.3, "r²SCAN-D4": 7.0, "LC-ωPBE-D3(BJ)": 6.0, "CCSD(T)": 6.2, "ωB97M-V in C-PCM": 5.6}}, {"celsius": 80, "barrier_by_ωB97M-V_kJ_per_mol": 45.1, "log10_of_the_rate_per_second_with_1_mol_per_L_of_etchant": {"ωB97M-V": 6.2, "PBE0-D3(BJ)": 6.1, "r²SCAN-D4": 6.6, "LC-ωPBE-D3(BJ)": 5.8, "CCSD(T)": 5.9, "ωB97M-V in C-PCM": 5.5}}], "net_reaction": {"about": "That bond's reaction with the neutral reagent, between separate molecules in the continuum with no explicit water, each at 1 mol/L but for water, which is pure. Against eight measured equilibria, ωB97M-V's net reactions are 28 kJ/mol (109%) too favourable for the four in which HF replaces a borate's OH, and 6 (47%) off on average for the rest.", "smiles": "F[Si]1(F)O[SiH2]O1 + O >> O[SiH2]O[Si](O)(F)F", "free_energy_at_25_C_kJ_per_mol": {"ωB97M-V": -106.8, "PBE0-D3(BJ)": -106.0, "r²SCAN-D4": -110.7, "LC-ωPBE-D3(BJ)": -106.5, "CCSD(T)": -107.8, "ωB97M-V in C-PCM": -109.1}, "energy_without_thermal_terms_by_ωB97M-V_kJ_per_mol": -131.2}, "starts_in_the_search": 7437, "doubts": ["Some of these results are doubtful; see the notes after them."], "series": ["SiF₂ in a ring of O and SiH₂, in which what changes is the ring's size", "SiF₂–O in the ring SiF₂O(SiH₂O) with each etchant"], "structures_ang": {"the separate cluster": ["F 1.826 1.607 -0.235", "Si 0.409 0.951 -0.480", "F -0.317 1.888 -1.526", "O -0.450 0.629 0.884", "Si -0.450 -1.043 0.526", "O 0.440 -0.643 -0.879", "H 0.331 -1.830 1.488", "H -1.790 -1.560 0.222"], "the reactants' complex": ["F 1.836 -0.729 0.442", "Si 1.169 -0.410 -0.952", "F 1.253 1.157 -1.133", "O -0.321 -1.060 -1.201", "Si 0.263 -1.980 -2.519", "O 1.786 -1.273 -2.210", "O -0.892 1.236 1.583", "O 1.459 2.333 1.870", "O -0.766 -1.272 2.293", "O -2.289 1.113 -0.633", "H -0.312 -1.562 -3.803", "H 0.241 -3.424 -2.256", "H -1.442 1.677 2.247", "H 0.542 1.909 1.734", "H 1.767 2.548 0.978", "H 0.177 -1.480 2.361", "H -0.798 -0.290 2.024", "H -1.912 0.325 -1.056", "H -1.762 1.185 0.232"], "held point 1": ["F -0.028 1.756 -0.445", "Si -1.176 1.028 -1.248", "F -2.543 1.504 -0.617", "O -1.096 1.255 -2.878", "Si -0.914 -0.418 -3.145", "O -0.997 -0.598 -1.444", "O -1.355 -0.194 1.883", "O 2.398 1.842 2.045", "O 1.225 -0.477 2.129", "O 1.244 -1.960 -0.042", "H -2.063 -1.017 -3.834", "H 0.404 -0.776 -3.685", "H -1.667 -1.015 1.479", "H 1.936 0.934 2.105", "H 1.791 2.459 2.477", "H 1.455 -0.971 2.929", "H -0.352 -0.327 2.002", "H 1.267 -1.413 0.810", "H 0.471 -1.613 -0.519"], "intermediate 1": ["F -3.157 1.825 -0.391", "Si -1.681 1.043 -0.490", "F -0.973 2.118 0.522", "O 0.030 0.261 -0.822", "Si -0.064 0.640 -2.417", "O -1.566 1.325 -2.165", "O 2.009 0.662 0.963", "O 1.300 -1.415 2.608", "O -2.269 -0.327 0.214", "O -0.162 -2.205 0.346", "H 0.940 1.621 -2.885", "H -0.114 -0.523 -3.328", "H 1.284 0.576 0.289", "H 1.625 -0.637 2.087", "H 2.091 -1.945 2.789", "H 1.893 1.543 1.349", "H -1.626 -1.059 0.339", "H 0.318 -2.060 1.193", "H 0.121 -1.440 -0.203"], "saddle 1": ["F -1.958 -1.236 -0.234", "Si -0.862 -1.675 0.876", "F -1.870 -2.656 1.730", "O 0.217 -2.846 0.406", "Si 1.313 -2.014 -0.562", "O 0.578 -0.587 -0.377", "O -0.593 -0.600 2.068", "O -0.652 3.150 -0.071", "O -0.575 1.179 -1.980", "O 1.095 1.417 1.295", "H 1.309 -2.570 -1.936", "H 2.677 -2.113 0.010", "H -0.004 0.172 1.883", "H -0.690 2.483 -0.803", "H -1.542 3.154 0.311", "H -0.121 0.470 -1.439", "H 0.055 1.410 -2.678", "H 1.112 0.743 0.567", "H 0.510 2.120 0.932"], "the products' complex": ["F 1.985 -2.061 1.132", "Si 0.638 -1.487 0.251", "F -0.794 -0.944 -0.601", "O 1.596 -0.414 -0.587", "Si 1.479 0.679 -1.797", "O 0.708 2.061 -1.347", "O -0.095 -0.959 1.674", "O 0.405 -3.031 -0.352", "O -1.829 1.588 -0.512", "O -1.267 1.469 2.183", "H 0.797 0.061 -2.961", "H 2.851 1.095 -2.159", "H 0.443 -1.148 2.458", "H -0.358 -3.098 -0.944", "H -0.243 1.983 -1.062", "H -1.735 1.695 0.465", "H -1.681 0.628 -0.628", "H -0.867 0.577 2.030", "H -2.031 1.306 2.756"]}, "notes_on_the_results": {"doubts": ["The highest point of the climb is the reactants' complex, and no saddle, so the barrier is only a rough one."]}, "run_times": ["search by a learned potential (OrbMol-v2) plus a model of solvation, 3 runs (11 to 19 atoms): 98 to 901 s each on 16 vCPUs (AMD EPYC).", "convergence of saddles, with the descents to their ends, by B3LYP-D4 in C-PCM water, in PySCF, 4 runs (19 atoms): 402 to 975 s each on 8 vCPUs (Intel Xeon).", "relaxation of the lowest candidates by B3LYP-D4 in C-PCM water, in PySCF, 3 runs (19 atoms): 231 to 508 s each on 8 vCPUs (Intel Xeon).", "vibrations by B3LYP-D4 in C-PCM water, in PySCF, 5 runs (19 atoms): 264 to 512 s each on 16 vCPUs (AMD EPYC, Intel Xeon).", "def2-TZVPD single points in PySCF, in four functionals in SMD water, and in ωB97M-V also in C-PCM and a vacuum, 11 runs (3 to 19 atoms): 18 to 546 s each on 4 vCPUs (AMD EPYC, Intel Xeon).", "search by a learned potential (OrbMol-v2) plus a model of solvation, 2 runs (3 to 8 atoms): 10 to 17 s each on 4 vCPUs (AMD EPYC).", "relaxation of the lowest candidates by B3LYP-D4 in C-PCM water, in PySCF, 4 runs (3 to 11 atoms): 17 to 668 s each on 4 vCPUs (AMD EPYC).", "vibrations by B3LYP-D4 in C-PCM water, in PySCF, 4 runs (3 to 11 atoms): 7 to 260 s each on 4 vCPUs (AMD EPYC, Intel Xeon)."]}